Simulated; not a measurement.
{"formula": "Ta4Co2N", "space_group": "Fd-3m", "property": "phonon spectrum", "method": {"name": "harmonic phonons by finite displacements in r²SCAN", "program": "The DFT code for the forces and phonopy 4.13 for the interpolation, with our own scripts for the force constants and sums", "known_error": "In our tests on crystals that r²SCAN makes magnetic metals, the highest optical frequency at Γ, without any longitudinal shift, was typically 4% from the measured one and at worst 19% (12 crystals), but it gave a stable ferromagnet (hcp Co) a large imaginary mode in two programs."}, "notes": ["The force constants are from frozen waves at 3 distinct wavevectors, on a superlattice that is at least 16 Å across.", "The electrons are smeared by 0.15 eV, which weakens any anomaly that comes from the Fermi surface.", "The sums over the modes are given whether or not the crystal survives to each temperature, and leave out anharmonicity, thermal expansion, the electrons' part and the spins' part.", "The k-points can move a metal's low modes far: in our tests a denser mesh raised one by half in one metal, and made a large imaginary one real in another.", "The spectrum is that of this magnetic state, and weak moments that the real metal lacks could hide an instability.", "An instability that the Fermi surface causes between the calculated wavevectors could be missed, as could a weak one to a uniform strain.", "The Debye temperature is that of a Debye spectrum with the same mean frequency, and can lie far from the usual one, which rests on the sound waves.", "The dispersion's lines are in the reciprocal axes of the conventional cell, and run from Γ up to the wave that doubles the primitive cell. A point with * is interpolated, which is least sure for the lowest branches, and can make a real mode imaginary.", "The values leave out spin–orbit coupling.", "The remaining notes are on the crystal's structure and ground state.", "r²SCAN can give a metal moments that are too large, or that the real one lacks, and can choose the wrong order."], "structure": {"origin_choice": 2, "cell": {"a": 11.552}, "sites": [["Ta", "16c", 0, 0, 0], ["Ta", "48f", 0.4376, 0.125, 0.125], ["Co", "32e", 0.208, 0.208, 0.208], ["N", "16d", 0.5, 0.5, 0.5]], "relaxed_in": "r²SCAN", "starting_structure": "a calculated one from the Materials Project"}, "values": {"has_imaginary_modes": false, "highest_frequency_cm-1": 599, "optical_frequencies_at_gamma_cm-1": [68, 68, 84, 84, 84, 102, 102, 102, 116, 116, 121, 121, 121, 122, 122, 122, 137, 137, 137, 138, 138, 138, 138, 138, 138, 140, 140, 140, 142, 142, 148, 150, 150, 150, 158, 167, 177, 177, 177, 180, 180, 180, 183, 183, 183, 185, 185, 185, 200, 200, 200, 201, 201, 201, 210, 210, 223, 223, 223, 224, 224, 224, 227, 227, 227, 229, 232, 240, 240, 536, 536, 536, 544, 544, 544, 580, 580, 580, 589, 589, 599], "frequencies_at_zone_boundary_cm-1": {"L": [64, 64, 65, 65, 84, 84, 98, 98, 104, 108, 108, 109, 109, 111, 114, 117, 117, 120, 122, 122, 128, 128, 132, 137, 137, 137, 140, 145, 145, 145, 145, 147, 148, 148, 148, 150, 150, 159, 162, 173, 173, 174, 174, 178, 180, 180, 180, 182, 189, 189, 192, 203, 203, 204, 204, 208, 208, 210, 212, 214, 214, 219, 224, 224, 225, 225, 227, 227, 232, 234, 234, 244, 537, 544, 544, 560, 560, 563, 563, 564, 569, 585, 585, 591], "X": [72, 72, 76, 76, 90, 90, 96, 96, 101, 101, 105, 105, 106, 106, 120, 120, 126, 126, 126, 126, 127, 127, 131, 131, 135, 135, 140, 140, 142, 142, 145, 145, 156, 156, 159, 159, 162, 162, 165, 165, 166, 166, 169, 169, 176, 176, 187, 187, 187, 187, 194, 194, 200, 200, 205, 205, 213, 213, 214, 214, 216, 216, 222, 222, 223, 223, 234, 234, 237, 237, 238, 238, 542, 542, 560, 560, 563, 563, 565, 565, 570, 570, 586, 586]}, "dispersion_cm-1": {"(ζ, 0, 0)": {"ζ = 0": [0, 0, 0, 68, 68, 84, 84, 84, 102, 102, 102, 116, 116, 121, 121, 121, 122, 122, 122, 137, 137, 137, 138, 138, 138, 138, 138, 138, 140, 140, 140, 143, 143, 148, 150, 150, 150, 158, 167, 177, 177, 177, 180, 180, 180, 183, 183, 183, 185, 185, 185, 200, 200, 200, 201, 201, 201, 210, 210, 223, 223, 223, 224, 224, 224, 227, 227, 227, 229, 232, 240, 240, 536, 536, 536, 544, 544, 544, 580, 580, 580, 589, 589, 599], "ζ = 1/2*": [42, 42, 74, 76, 79, 85, 85, 95, 99, 100, 100, 110, 112, 112, 115, 117, 122, 122, 123, 131, 131, 133, 133, 135, 135, 139, 142, 142, 142, 144, 144, 146, 146, 149, 153, 153, 160, 161, 165, 169, 169, 174, 175, 175, 175, 184, 184, 185, 187, 189, 189, 195, 199, 205, 207, 207, 208, 208, 212, 214, 218, 218, 219, 221, 221, 229, 230, 233, 234, 234, 238, 239, 540, 540, 546, 548, 548, 552, 574, 574, 581, 582, 584, 595], "ζ = 1": [72, 72, 76, 76, 90, 90, 96, 96, 101, 101, 105, 105, 106, 106, 120, 120, 126, 126, 126, 126, 127, 127, 131, 131, 135, 135, 140, 140, 142, 142, 145, 145, 156, 156, 159, 159, 162, 162, 165, 165, 166, 166, 169, 169, 176, 176, 187, 187, 187, 187, 194, 194, 200, 200, 205, 205, 213, 213, 214, 214, 216, 216, 222, 222, 223, 223, 234, 234, 237, 237, 238, 238, 542, 542, 560, 560, 563, 563, 565, 565, 570, 570, 586, 586]}, "(ζ, ζ, 0)": {"ζ = 0": [0, 0, 0, 68, 68, 84, 84, 84, 102, 102, 102, 116, 116, 121, 121, 121, 122, 122, 122, 137, 137, 137, 138, 138, 138, 138, 138, 138, 140, 140, 140, 143, 143, 148, 150, 150, 150, 158, 167, 177, 177, 177, 180, 180, 180, 183, 183, 183, 185, 185, 185, 200, 200, 200, 201, 201, 201, 210, 210, 223, 223, 223, 224, 224, 224, 227, 227, 227, 229, 232, 240, 240, 536, 536, 536, 544, 544, 544, 580, 580, 580, 589, 589, 599], "ζ = 1/2*": [56, 57, 78, 79, 82, 87, 89, 98, 101, 102, 103, 109, 109, 110, 113, 116, 119, 121, 124, 126, 127, 129, 133, 138, 139, 140, 140, 141, 143, 143, 146, 146, 147, 148, 152, 155, 156, 161, 161, 168, 172, 173, 173, 175, 176, 182, 184, 184, 185, 188, 194, 198, 204, 206, 207, 208, 208, 208, 210, 212, 216, 216, 221, 224, 226, 226, 228, 230, 234, 235, 238, 241, 541, 546, 548, 549, 551, 563, 563, 576, 576, 580, 583, 591], "ζ = 1": [72, 72, 76, 76, 90, 90, 96, 96, 101, 101, 105, 105, 106, 106, 120, 120, 126, 126, 126, 126, 127, 127, 131, 131, 135, 135, 140, 140, 142, 142, 145, 145, 156, 156, 159, 159, 162, 162, 165, 165, 166, 166, 169, 169, 176, 176, 187, 187, 187, 187, 194, 194, 200, 200, 205, 205, 213, 213, 214, 214, 216, 216, 222, 222, 223, 223, 234, 234, 237, 237, 238, 238, 542, 542, 560, 560, 563, 563, 565, 565, 570, 570, 586, 586]}, "(ζ, ζ, ζ)": {"ζ = 0": [0, 0, 0, 68, 68, 84, 84, 84, 102, 102, 102, 116, 116, 121, 121, 121, 122, 122, 122, 137, 137, 137, 138, 138, 138, 138, 138, 138, 140, 140, 140, 143, 143, 148, 150, 150, 150, 158, 167, 177, 177, 177, 180, 180, 180, 183, 183, 183, 185, 185, 185, 200, 200, 200, 201, 201, 201, 210, 210, 223, 223, 223, 224, 224, 224, 227, 227, 227, 229, 232, 240, 240, 536, 536, 536, 544, 544, 544, 580, 580, 580, 589, 589, 599], "ζ = 1/4*": [35, 35, 65, 74, 74, 83, 83, 95, 100, 100, 102, 113, 113, 115, 115, 116, 117, 123, 123, 132, 132, 132, 137, 137, 137, 139, 142, 142, 142, 144, 144, 145, 145, 145, 151, 151, 155, 160, 163, 173, 173, 174, 177, 177, 179, 181, 181, 182, 188, 188, 191, 202, 202, 202, 205, 205, 205, 211, 211, 211, 221, 222, 222, 222, 225, 225, 229, 229, 230, 237, 237, 240, 537, 542, 542, 546, 546, 551, 576, 576, 577, 586, 586, 596], "ζ = 1/2": [64, 64, 65, 65, 84, 84, 98, 98, 104, 108, 108, 109, 109, 111, 114, 117, 117, 120, 122, 122, 128, 128, 132, 137, 137, 137, 140, 145, 145, 145, 145, 147, 148, 148, 148, 150, 150, 159, 162, 173, 173, 174, 174, 178, 180, 180, 180, 182, 189, 189, 192, 203, 203, 204, 204, 208, 208, 210, 212, 214, 214, 219, 224, 224, 225, 225, 227, 227, 232, 234, 234, 244, 537, 544, 544, 560, 560, 563, 563, 564, 569, 585, 585, 591]}}, "density_of_states": {"bin_width_cm-1": 40, "percent_of_modes": [0, 4, 15, 25, 18, 23, 1, 0, 0, 0, 0, 0, 0, 6, 8]}, "mean_frequency_cm-1": 217, "mean_frequency_by_element_cm-1": {"Ta": 144, "Co": 195, "N": 554}, "debye_temperature_of_the_mean_frequency_K": 417, "widest_gap_cm-1": 292, "branch_groups": [{"branches": 72, "range_cm-1": [0, 244], "kinetic_energy_percent": {"Ta": 66, "Co": 33}}, {"branches": 12, "range_cm-1": [536, 599], "kinetic_energy_percent": {"N": 98}}], "zero_point_energy_meV_per_atom": 40.4, "vibrational_free_energy_meV_per_atom": {"50 K": 40, "100 K": 37, "200 K": 21, "298 K": -5, "600 K": -126, "1000 K": -345}, "vibrational_entropy_J_per_K_mol_atoms": {"50 K": 2.3, "100 K": 9.2, "200 K": 21.2, "298 K": 29.7, "600 K": 46.0, "1000 K": 58.5}, "isochoric_heat_capacity_J_per_K_mol_atoms": {"50 K": 5.8, "100 K": 14.1, "200 K": 20.1, "298 K": 22.3, "600 K": 24.2, "1000 K": 24.7}, "isochoric_specific_heat_at_298_K_J_per_g_K": 0.182, "mean_on_site_force_constant_N_per_m": {"Ta": 249, "Co": 138, "N": 257}, "rms_displacement_along_one_axis_at_298_K_Å": {"Ta": 0.054, "Co": 0.068, "N": 0.059}, "rms_displacement_along_one_axis_at_0_K_Å": {"Ta": 0.027, "Co": 0.04, "N": 0.048}}, "ground_state": {"method": "r²SCAN", "program": "dft", "energy_above_hull_meV_per_atom": 0, "magnetic_order": "ferromagnetic"}, "notes_on_the_results": {"notes": ["The zone's boundary is listed only where a wave doubles the cell. The softest mode there has 93% of its kinetic energy on Ta, and moves the atoms mostly across the wavevector. Ta moves furthest.", "The forces are those of its calculated ferromagnetic order at 0 K."]}, "run_times": {"this_property": ["r²SCAN single point, 26 runs (spin-polarised): from 26 s (28 atoms, 6×6×6 k-mesh) to 10 min (56 atoms, 108 k-points) on 16 vCPUs, summing to 2.7 h.", "phonopy, phonon spectrum and thermal properties from given force constants (28 atoms): 2 s on 4 vCPUs (Intel Xeon).", "phonopy, phonon density of states from given force constants (28 atoms): 2 s on 4 vCPUs (Intel Xeon).", "phonopy, phonon dispersion from given force constants (28 atoms): 1 s on 4 vCPUs (Intel Xeon).", "Together these used 43 vCPU-hours."]}}